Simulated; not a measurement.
{"formula": "VWMo", "space_group": "C2/m", "property": "optical response and colour of a metal", "method": {"name": "r²SCAN", "program": "dft", "known_error": "In our tests on 21 metals, its reflectance near 633 nm missed the measured one by 4 percentage points in the median, but by 19 to 28 in copper, TiN and AuAl₂, and in an earlier test by 38 in VN."}, "notes": ["The spectrum is that of independent particles, without local fields or spin–orbit coupling. The free electrons' damping isn't calculated, but taken as 0.1 eV. The transitions between bands are smeared by 0.1 eV, and their lifetimes, which would smooth peaks and dips, are left out.", "A reflectance is a flat surface's at normal incidence, and the colour is that of its mirror reflection in daylight. They and ε are means over polarisations. The film is free-standing and has that mean ε, and the sunlight is AM1.5G. The sphere is far smaller than the wavelength, and a value for a range is a mean over photon energy.", "The lowest plasmon is taken as the first energy at which ε₁ rises through zero with an ε₂ under 2, or under 5 if that zero is sharp. The strongest peak of energy loss can lie far higher. Over 8 eV ε₁ often grazes zero, so the plasmon can be many eV wide, and another zero could have counted. Its energy hasn't been tested against measurement."], "caution": "The crystal's structure or ground state is in some doubt; see the notes after the results.", "values": {"unscreened_plasma_energy_of_free_electrons_eV": 6.73, "least_unscreened_plasma_energy_over_polarisations_eV": 6.6, "polarisation_of_plasmon_and_onset": "none, as they are those of the mean ε", "lowest_plasmon_eV": 11.03, "interband_onset_eV": null, "reflectance_percent": {"450 nm": 58, "550 nm": 57, "633 nm": 58, "650 nm": 59}, "permittivity_at_633_nm": {"ε1": -0.31, "ε2": 26}, "interband_ε2": {"0.5 eV": 56, "0.75 eV": 47, "1 eV": 40, "1.25 eV": 38, "1.5 eV": 31, "2 eV": 25, "3 eV": 20, "5 eV": 22}, "plasmonic_quality_−ε1/ε2_at_633_nm": 0.01, "colour_CIELAB": {"L*": 80, "a*": 1, "b*": -1, "C*": 1}, "sunlight_absorbed_by_an_opaque_piece_percent": 35, "daylight_through_a_10_nm_film_percent": 16, "width_of_hyperbolic_range_eV": 0.0, "absorption_of_a_small_sphere_in_water_um2_per_um3": {"400 to 700 nm": 11, "700 to 1350 nm": 4.0}, "mean_interband_ε2_from_800_to_2500_nm": 41}, "structure": {"cell": {"a": 9.304, "b": 4.371, "c": 5.358, "beta": 124.87}, "sites": [["V", "4i", 0.1674, 0, 0.2512], ["W", "4i", 0.4994, 0, 0.2472], ["Mo", "4i", 0.1671, 0, 0.7474]], "relaxed_in": "r²SCAN", "starting_structure": "a calculated one from the Alexandria database"}, "ground_state": {"method": "r²SCAN", "program": "dft", "energy_above_hull_meV_per_atom": 5, "magnetic_order": "none"}, "notes_on_the_results": {"notes": ["The free electrons' plasma energy is 6.73 eV (6.8 at 52° from c, 6.8 at 17° from a and 6.6 along b). The mean ε₁ first rises through zero at 1.98 eV, but with an ε₂ of 26 that is too damped to count as a plasmon. The lowest zero that is sharp, or has little loss, is the plasmon at 11.03 eV.", "Up to 8 eV, the mean ε₂ of the transitions between bands has a local peak of 24 at 4.5 eV. It is already over 1 at 0.3 eV, the lowest energy that is looked at, so no onset is given. A clear window, in which it stays under 1 just above the plasmon, is looked for only where the plasmon lies under 5 eV.", "The absorption of a small sphere of it in water has no strong, clear peak between 0.5 and 5 eV, but rises to 22 μm² per μm³ by 5 eV. The sphere's plasmon needs ε₁ near −3.5 and a small ε₂.", "From 3.01 eV to 3.15 eV, ε₁ is negative for one polarisation and positive for another, and that is the widest of several such stretches. But to count as hyperbolic it has to be larger in size than ε₂ in both, and no such range is 0.05 eV wide. Within that stretch it comes nearest at 3.10 eV, where ε is −0.50 + 20i at 16° from c and 0.53 + 20i at 51° from a.", "The remaining notes are on the crystal's structure and ground state.", "Another structure of this formula, one from OQMD in space group I4mm, lies 5 meV per atom below the crystal."]}, "run_times": {"this_property": ["r²SCAN single point with independent-particle optics (6 atoms, 640 k-points, 320-point k-mesh for the optics, 101 bands, k·p interpolation between the k-points): 3.0 min on 4 vCPUs (AMD EPYC)."]}}